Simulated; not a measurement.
{"formula": "Ba3ZrNb4O15", "space_group": "P4bm", "property": "electric field gradients and quadrupole couplings", "method": {"name": "r²SCAN", "program": "dft", "known_error": "In our tests on 74 crystals, 83 quadrupole couplings of various elements lay typically 10% from the measured ones, and within 25% four times in five, though small ones can be far off."}, "notes": ["The gradients are for atoms at rest. Vzz is the tensor's principal value of largest size. A coupling is the size of eQVzz/h, for the isotope's tabulated quadrupole moment Q (Stone, IAEA, INDC(NDS)-0833, 2021). A site's number counts its element's sites in the structure's order.", "The remaining notes are on the crystal's structure and ground state.", "The gap in r²SCAN is typically 20 to 30% too narrow, by our tests."], "caution": "Some of these results are doubtful; see the notes after them.", "structure": {"cell": {"a": 12.666, "c": 4.074}, "sites": [["Ba", "2a", 0, 0, 0], ["Ba", "4c", 0.1686, 0.6686, -0.0066], ["Zr", "2b", 0.5, 0, 0.479], ["Nb", "8d", 0.0758, 0.2134, 0.5195], ["O", "2b", 0.5, 0, 0.9774], ["O", "4c", 0.2821, 0.7821, 0.4782], ["O", "8d", 0.0109, 0.665, 0.4753], ["O", "8d", 0.0675, 0.8628, 0.4783], ["O", "8d", 0.0803, 0.2059, 0.9751]], "relaxed_in": "r²SCAN", "starting_structure": "a calculated one from the Materials Project"}, "values": {"sites": {"Ba1": {"Vzz_1e21_V_per_m2": -1.34, "asymmetry": 0.0, "isotope": "137Ba", "quadrupole_coupling_size_MHz": 7.62, "highest_NQR_line_MHz": 3.81}, "Ba2": {"Vzz_1e21_V_per_m2": 9.45, "asymmetry": 0.28, "isotope": "137Ba", "quadrupole_coupling_size_MHz": 53.9, "highest_NQR_line_MHz": 27.3}, "Zr": {"Vzz_1e21_V_per_m2": -11.8, "asymmetry": 0.66, "isotope": "91Zr", "quadrupole_coupling_size_MHz": 50.4, "highest_NQR_line_MHz": 14.1}, "Nb": {"Vzz_1e21_V_per_m2": -9.29, "asymmetry": 0.04, "Vzz_axis": "towards a neighbouring O", "isotope": "93Nb", "quadrupole_coupling_size_MHz": 71.9, "highest_NQR_line_MHz": 12.0}, "O1": {"Vzz_1e21_V_per_m2": 2.59, "asymmetry": 0.86, "isotope": "17O", "quadrupole_coupling_size_MHz": 1.61, "highest_NQR_line_MHz": 0.434}, "O2": {"Vzz_1e21_V_per_m2": -2.1, "asymmetry": 0.99, "isotope": "17O", "quadrupole_coupling_size_MHz": 1.3, "highest_NQR_line_MHz": 0.344}, "O3": {"Vzz_1e21_V_per_m2": -1.01, "asymmetry": 0.25, "isotope": "17O", "quadrupole_coupling_size_MHz": 0.628, "highest_NQR_line_MHz": 0.186}, "O4": {"Vzz_1e21_V_per_m2": 2.87, "asymmetry": 0.44, "isotope": "17O", "quadrupole_coupling_size_MHz": 1.78, "highest_NQR_line_MHz": 0.514}, "O5": {"Vzz_1e21_V_per_m2": -1.75, "asymmetry": 0.12, "isotope": "17O", "quadrupole_coupling_size_MHz": 1.08, "highest_NQR_line_MHz": 0.324}}}, "ground_state": {"method": "r²SCAN", "program": "dft", "energy_above_hull_meV_per_atom": 30, "magnetic_order": "none"}, "notes_on_the_results": {"notes": ["Among the atoms of Nb, Vzz lies along 8 different directions.", "By Löwdin's projections, Nb's d orbitals hold 3.03 electrons, and dxy + dx²−y² − (dxz + dyz)/2 − dz² is −0.04, with z along the axis of Vzz. These counts move charge from anions to cations, so they compare only between sites with like neighbours, and to about 0.03 electron. A positive imbalance makes Vzz more positive, but uneven p orbitals, which aren't counted, often outweigh it.", "Where the asymmetry is near 1, Vzz's sign and axis say little."]}, "run_times": {"this_property": ["r²SCAN single point with electric field gradients (46 atoms, 81 k-points): 25 s on 16 vCPUs (AMD EPYC).", "r²SCAN single point (46 atoms, 81 k-points): 46 s on 16 vCPUs (AMD EPYC).", "Together these used 19 vCPU-minutes."]}}